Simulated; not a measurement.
{"formula": "Ba2LaFeO6", "space_group": "Fm-3m", "property": "Bader charges", "method": {"name": "r²SCAN+U (U = 2.5 eV on Fe), with Bader's analysis of the density", "program": "our DFT code", "known_error": "In our tests on over 100 crystals, our DFT code's and VASP's mean charges of an element differed by 0.01 e in the median, and by about 0.3 e at most, in perchlorates, where our DFT code's match a calculation with all the electrons."}, "notes": ["A Bader charge is not an oxidation state: in a salt it's usually smaller, and in an alloy it also counts how the atoms share the space.", "Our own script averages the atoms' charges, and gives any maximum of the density on a bond between two like atoms of a non-metal or metalloid to those atoms.", "The remaining notes are on the crystal's structure and ground state.", "In our tests on oxides, the gap in r²SCAN with a U missed measured ones by 0.5 eV on average, and was about as often too wide as too narrow.", "r²SCAN+U can choose the wrong magnetic order, or give one to a crystal that really has none."], "caution": "The crystal's structure or ground state is in some doubt; see the notes after the results.", "values": {"mean_charges_e": {"Ba": 1.58, "La": 2.05, "Fe": 2.02, "O": -1.21}, "mean_basin_volumes_Å3": {"Ba": 22.9, "La": 16.8, "Fe": 6.3, "O": 13.3}}, "structure": {"cell": {"a": 8.406}, "sites": [["Ba", "8c", 0.25, 0.25, 0.25], ["La", "4a", 0, 0, 0], ["Fe", "4b", 0.5, 0.5, 0.5], ["O", "24e", 0.2767, 0, 0]], "relaxed_in": "r²SCAN+U (U = 2.5 eV on Fe)", "starting_structure": "a calculated one from the Alexandria database"}, "ground_state": {"method": "r²SCAN+U", "program": "our DFT code", "energy_above_hull_meV_per_atom": 39, "magnetic_order": "antiferromagnetic"}, "notes_on_the_results": {"notes": ["The remaining notes are on the crystal's structure and ground state.", "In rougher runs, whose k-points may differ, another magnetic order has nearly the lowest one's energy, and a gap in r²SCAN+U that is about 0.5 eV narrower."]}, "run_times": {"this_property": ["Our DFT code, r²SCAN+U single point with Bader charges (20 atoms, 256 k-points, spin-polarised): 33 s on 16 vCPUs (AMD EPYC)."]}}